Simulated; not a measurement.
{"series": "Ions by the loss of O from WO2Meₙ, in the gas", "what_changes": "the number of Me ligands, n", "about": "These values are gathered from the members' own records, and the series may have further members that aren't given here. A pair of members is compared in the methods that have both. The methods disagree on it if two put it in opposite orders, each by more than any stated margin, and it's otherwise too close to tell if one is within that margin. Signs are counted likewise. A percentage is null where the mean size is within the margin. Agreement between methods doesn't show that they're right.", "quantities": [{"quantity": "the threshold at 0 K of dissociative attachment, with the electron on what is lost, in eV", "methods_and_checks": ["A threshold is the least energy that an electron has to bring for the parts at rest, with no barrier or resonance calculated, and a negative one means that the step gives out energy. Single points in PySCF, in a triple-zeta basis with diffuse functions (quadruple zeta for CCSD(T)), on ωB97X-D3(BJ) structures, with a shared spin–orbit shift and, unless the value is vertical, zero-point energy. A member may never have been made. Each ion has the lowest form that any start reached. Other isomers weren't searched for, and may lie lower. Thresholds of attachment aren't checked against measurements."], "members": [{"member": "e⁻ + WO2 → WO + O⁻", "note": "The methods disagree on the spin of WO: the singlet is lower in r²SCAN-D4, by up to 0.03 eV. The relaxed WO is taken as the triplet in every method. In ωB97M-V, WO2 is a mixture of spins (⟨S²⟩ is 0.44, against 0.00 for a pure singlet), and no energy is corrected for that.", "ωB97M-V": 5.09, "PBE0-D3(BJ)": 5.38, "r²SCAN-D4": 5.84, "B2GP-PLYP-D3(BJ)": 5.51, "CCSD(T)": 5.32}, {"member": "e⁻ + WO2Me → W(O)Me + O⁻", "ωB97M-V": 5.85, "PBE0-D3(BJ)": 5.9, "r²SCAN-D4": 6.18, "B2GP-PLYP-D3(BJ)": 6.28, "CCSD(T)": 6.06}, {"member": "e⁻ + WO2Me2 → W(O)Me2 + O⁻", "note": "The singlet of W(O)Me2 lies too close to its triplet to be sure of its spin.", "ωB97M-V": 6.08, "PBE0-D3(BJ)": 6.17, "r²SCAN-D4": 6.44, "B2GP-PLYP-D3(BJ)": 6.56, "CCSD(T)": 6.36}], "agreement": {"margin": 0.05, "all methods": {"on_each_member's_sign": {"agree": 3, "disagree": 0}, "on_each_pair's_order": {"agree": 3, "disagree": 0}}, "PBE0-D3(BJ) against ωB97M-V": {"on_each_member's_sign": {"agree": 3, "disagree": 0}, "on_each_pair's_order": {"agree": 3, "disagree": 0}, "mean_difference": 0.143, "mean_absolute_difference_as_percent_of_the_mean_size": 2.5, "mean_absolute_difference_in_changes_between_members_as_percent_of_their_mean_size": 24.2}, "r²SCAN-D4 against ωB97M-V": {"on_each_member's_sign": {"agree": 3, "disagree": 0}, "on_each_pair's_order": {"agree": 3, "disagree": 0}, "mean_difference": 0.48, "mean_absolute_difference_as_percent_of_the_mean_size": 8.5, "mean_absolute_difference_in_changes_between_members_as_percent_of_their_mean_size": 42.4}, "B2GP-PLYP-D3(BJ) against ωB97M-V": {"on_each_member's_sign": {"agree": 3, "disagree": 0}, "on_each_pair's_order": {"agree": 3, "disagree": 0}, "mean_difference": 0.443, "mean_absolute_difference_as_percent_of_the_mean_size": 7.8, "mean_absolute_difference_in_changes_between_members_as_percent_of_their_mean_size": 6.1}, "CCSD(T) against ωB97M-V": {"on_each_member's_sign": {"agree": 3, "disagree": 0}, "on_each_pair's_order": {"agree": 3, "disagree": 0}, "mean_difference": 0.24, "mean_absolute_difference_as_percent_of_the_mean_size": 4.2, "mean_absolute_difference_in_changes_between_members_as_percent_of_their_mean_size": 7.1}}}, {"quantity": "the threshold at 0 K of dissociative ionisation, in eV", "methods_and_checks": ["A threshold is the least energy that an electron has to bring for the parts at rest, with no barrier or resonance calculated, and a negative one means that the step gives out energy. Single points in PySCF, in a triple-zeta basis with diffuse functions (quadruple zeta for CCSD(T)), on ωB97X-D3(BJ) structures, with a shared spin–orbit shift and, unless the value is vertical, zero-point energy. A member may never have been made. Each ion has the lowest form that any start reached. Other isomers weren't searched for, and may lie lower. The check that follows covers only the members that are marked as within it. On 16 measured thresholds of dissociative ionisation (of halomethanes, three hydrides and three carbonyls), ωB97M-V is off by a mean of 0.25 eV (2.1%), which passes the limit of 3% that was set beforehand, as do its trends."], "members": [{"member": "e⁻ + WO2 → WO⁺ + O + 2 e⁻", "note": "CCSD(T) is unsure, since its triples move it by 0.71 eV for this value. In ωB97M-V, WO2 is a mixture of spins (⟨S²⟩ is 0.44, against 0.00 for a pure singlet), and no energy is corrected for that.", "ωB97M-V": 14.63, "PBE0-D3(BJ)": 14.49, "r²SCAN-D4": 14.91, "B2GP-PLYP-D3(BJ)": 14.77, "CCSD(T)": 14.68}, {"member": "e⁻ + WO2Me → W(O)Me⁺ + O + 2 e⁻", "ωB97M-V": 14.88, "PBE0-D3(BJ)": 14.79, "r²SCAN-D4": 15.14, "B2GP-PLYP-D3(BJ)": 15.02, "CCSD(T)": 14.94}, {"member": "e⁻ + WO2Me2 → W(O)Me2⁺ + O + 2 e⁻", "ωB97M-V": 14.95, "PBE0-D3(BJ)": 14.84, "r²SCAN-D4": 15.09, "B2GP-PLYP-D3(BJ)": 15.12, "CCSD(T)": 15.1}], "agreement": {"margin": 0.05, "all methods": {"on_each_member's_sign": {"agree": 3, "disagree": 0}, "on_each_pair's_order": {"agree": 2, "disagree": 0, "too_close_to_tell": 1}}, "PBE0-D3(BJ) against ωB97M-V": {"on_each_member's_sign": {"agree": 3, "disagree": 0}, "on_each_pair's_order": {"agree": 2, "disagree": 0, "too_close_to_tell": 1}, "mean_difference": -0.113, "mean_absolute_difference_as_percent_of_the_mean_size": 0.8, "mean_absolute_difference_in_changes_between_members_as_percent_of_their_mean_size": 15.6}, "r²SCAN-D4 against ωB97M-V": {"on_each_member's_sign": {"agree": 3, "disagree": 0}, "on_each_pair's_order": {"agree": 2, "disagree": 0, "too_close_to_tell": 1}, "mean_difference": 0.227, "mean_absolute_difference_as_percent_of_the_mean_size": 1.5, "mean_absolute_difference_in_changes_between_members_as_percent_of_their_mean_size": 43.7}, "B2GP-PLYP-D3(BJ) against ωB97M-V": {"on_each_member's_sign": {"agree": 3, "disagree": 0}, "on_each_pair's_order": {"agree": 3, "disagree": 0}, "mean_difference": 0.15, "mean_absolute_difference_as_percent_of_the_mean_size": 1.0, "mean_absolute_difference_in_changes_between_members_as_percent_of_their_mean_size": 9.4}, "CCSD(T) against ωB97M-V": {"on_each_member's_sign": {"agree": 3, "disagree": 0}, "on_each_pair's_order": {"agree": 3, "disagree": 0}, "mean_difference": 0.0867, "mean_absolute_difference_as_percent_of_the_mean_size": 0.6, "mean_absolute_difference_in_changes_between_members_as_percent_of_their_mean_size": 31.3}}}, {"quantity": "the threshold at 0 K of dissociative attachment, with the electron on what remains, in eV", "methods_and_checks": ["A threshold is the least energy that an electron has to bring for the parts at rest, with no barrier or resonance calculated, and a negative one means that the step gives out energy. Single points in PySCF, in a triple-zeta basis with diffuse functions (quadruple zeta for CCSD(T)), on ωB97X-D3(BJ) structures, with a shared spin–orbit shift and, unless the value is vertical, zero-point energy. A member may never have been made. Each ion has the lowest form that any start reached. Other isomers weren't searched for, and may lie lower. Thresholds of attachment aren't checked against measurements."], "members": [{"member": "e⁻ + WO2 → WO⁻ + O", "note": "In ωB97M-V, WO2 is a mixture of spins (⟨S²⟩ is 0.44, against 0.00 for a pure singlet), and no energy is corrected for that.", "ωB97M-V": 5.57, "PBE0-D3(BJ)": 5.7, "r²SCAN-D4": 6.16, "B2GP-PLYP-D3(BJ)": 6.05, "CCSD(T)": 5.78}, {"member": "e⁻ + WO2Me → W(O)Me⁻ + O", "ωB97M-V": 5.92, "PBE0-D3(BJ)": 6.09, "r²SCAN-D4": 6.54, "B2GP-PLYP-D3(BJ)": 6.33, "CCSD(T)": 6.03}, {"member": "e⁻ + WO2Me2 → W(O)Me2⁻ + O", "ωB97M-V": 6.44, "PBE0-D3(BJ)": 6.56, "r²SCAN-D4": 6.94, "B2GP-PLYP-D3(BJ)": 6.78, "CCSD(T)": 6.51}], "agreement": {"margin": 0.05, "all methods": {"on_each_member's_sign": {"agree": 3, "disagree": 0}, "on_each_pair's_order": {"agree": 3, "disagree": 0}}, "PBE0-D3(BJ) against ωB97M-V": {"on_each_member's_sign": {"agree": 3, "disagree": 0}, "on_each_pair's_order": {"agree": 3, "disagree": 0}, "mean_difference": 0.14, "mean_absolute_difference_as_percent_of_the_mean_size": 2.3, "mean_absolute_difference_in_changes_between_members_as_percent_of_their_mean_size": 5.7}, "r²SCAN-D4 against ωB97M-V": {"on_each_member's_sign": {"agree": 3, "disagree": 0}, "on_each_pair's_order": {"agree": 3, "disagree": 0}, "mean_difference": 0.57, "mean_absolute_difference_as_percent_of_the_mean_size": 9.5, "mean_absolute_difference_in_changes_between_members_as_percent_of_their_mean_size": 13.8}, "B2GP-PLYP-D3(BJ) against ωB97M-V": {"on_each_member's_sign": {"agree": 3, "disagree": 0}, "on_each_pair's_order": {"agree": 3, "disagree": 0}, "mean_difference": 0.41, "mean_absolute_difference_as_percent_of_the_mean_size": 6.9, "mean_absolute_difference_in_changes_between_members_as_percent_of_their_mean_size": 16.1}, "CCSD(T) against ωB97M-V": {"on_each_member's_sign": {"agree": 3, "disagree": 0}, "on_each_pair's_order": {"agree": 3, "disagree": 0}, "mean_difference": 0.13, "mean_absolute_difference_as_percent_of_the_mean_size": 2.2, "mean_absolute_difference_in_changes_between_members_as_percent_of_their_mean_size": 16.1}}}]}